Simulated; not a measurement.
{"series": "Capture at the levels of C_Al–Zr_Al in α-Al₂O₃", "what_changes": "the charge", "about": "These values are gathered from the members' own records, and the series may have further members that aren't given here. A pair of members is compared in the methods that have both. The methods disagree on it if two put it in opposite orders, each by more than any stated margin, and it's otherwise too close to tell if one is within that margin. Signs are counted likewise. A percentage is null where the mean size is within the margin. Agreement between methods doesn't show that they're right.", "quantities": [{"quantity": "the level above the valence band, in eV", "methods_and_checks": ["DFT, in supercells of 120 to 224 sites, with the screened hybrid HSE06, r²SCAN with 1/ε∞ of exact exchange (DD-r²SCAN), the middle-range hybrid HISS and plain r²SCAN. Each has its own band edges and its own curves, along the line between the two charges' minima. A small v is a vacancy. HSE06's levels passed their lab check, missing 55 measured ones, mostly in Si, Ge and GaN, by 0.13 eV on average (10% of the gap), while HISS's and r²SCAN's failed it. HSE06's differences within a host missed by 0.14 eV, nearly their own mean size, its only three in oxides were about 0.4 eV too shallow, and no gate oxide or silicon nitride was checked."], "members": [{"member": "(+2/+1)", "note": "+1 is never the stable charge.", "HSE06": 4.35, "DD-r²SCAN": 5.3, "HISS": 4.95, "r²SCAN": 3.39}, {"member": "(-2/-3)", "note": "Its own record has further notes. The search for starts, in HSE06 or r²SCAN, met a state well under its own lowest C_Al–Zr_Al(-3), at this charge or another, in which the host had rearranged further or another defect had formed. That state wasn't taken as a start."}]}, {"quantity": "the mean of the two charges' relaxation energies, in eV", "methods_and_checks": ["DFT, in supercells of 120 to 224 sites, with the screened hybrid HSE06, r²SCAN with 1/ε∞ of exact exchange (DD-r²SCAN), the middle-range hybrid HISS and plain r²SCAN. Each has its own band edges and its own curves, along the line between the two charges' minima. A small v is a vacancy. These missed their lab check: 20 in HSE06, mostly in GaN, were too large by 0.17 eV on average (53% of their mean), as an offset and not a factor, though changes within a host were good to 28%."], "members": [{"member": "(+2/+1)", "note": "+1 is never the stable charge.", "HSE06": 2.05, "DD-r²SCAN": 2.24, "HISS": 2.19}, {"member": "(-2/-3)", "note": "Its own record has further notes."}]}, {"quantity": "the classical barrier to capturing an electron, in eV, where the level is in the gap and the curves give one under 2.5", "methods_and_checks": ["DFT, in supercells of 120 to 224 sites, with the screened hybrid HSE06, r²SCAN with 1/ε∞ of exact exchange (DD-r²SCAN), the middle-range hybrid HISS and plain r²SCAN. Each has its own band edges and its own curves, along the line between the two charges' minima. A small v is a vacancy. These missed their lab check: half of 16 in HSE06 were 0.12 to 2.3 eV where the measured activation energy is under 0.09, so a high one doesn't show that the real capture is slow."], "members": [{"member": "(+2/+1)", "note": "+1 is never the stable charge."}, {"member": "(-2/-3)", "note": "Its own record has further notes."}]}]}